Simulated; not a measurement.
{"formula": "Mg4TiN4", "space_group": "P-1", "property": "point defect", "of": {"defect": "Ti on Mg's site", "site": ["Mg", "2i", 0.2548, 0.7401, 0.5028]}, "method": {"name": "HSE06 supercell at one k-point, with the atoms held where r²SCAN left them after a search in PBEsol, and corrected for its size", "program": "VASP 6.6.1, with our DFT code for the band gap and the permittivities, and pydefect 0.10.1 for the correction"}, "notes": ["VASP then ran HSE06 on four of the defect's structures and on the perfect cell, with the atoms held. Those are the states that were stable in r²SCAN or might become so, with any other spin that lay lowest in PBEsol but that neither of the two could hold, and the hybrid hasn't tested any other charge. The valence-band top is the perfect cell's highest level, moved by r²SCAN's step from its k-point to the true top, and the gap of 2.8 eV is HSE06's by our DFT code.", "Each charge's spin was chosen at a k-point that splits degenerate levels, and in PBEsol unless another came close there, so a higher one may be the true one. Only the nearest neighbours are listed, so longer bonds may be left out.", "The remaining notes are on the crystal's structure and ground state.", "The gap in r²SCAN is typically 20 to 30% too narrow, by our tests."], "caution": "Some of these results are doubtful; see the notes after them.", "values": {"host_band_gap_eV": 2.78, "stable_charges": [2, 1, 0], "further_charges_may_be_stable": true, "transition_levels": [{"charges": "+2/+1", "above_valence_band_eV": 1.87, "below_conduction_band_eV": 0.92}, {"charges": "+1/0", "above_valence_band_eV": null, "below_conduction_band_eV": null}]}, "structure": {"cell": {"a": 5.424, "b": 5.443, "c": 8.218, "alpha": 70.68, "beta": 83.59, "gamma": 68.87}, "sites": [["Mg", "2i", 0.2267, 0.3235, 0.2957], ["Mg", "2i", 0.2366, 0.5549, 0.9259], ["Mg", "2i", 0.242, 0.9793, 0.0867], ["Mg", "2i", 0.2548, 0.7401, 0.5028], ["Ti", "2i", 0.2222, 0.1072, 0.7301], ["N", "2i", 0.0063, 0.9148, 0.696], ["N", "2i", 0.01, 0.309, 0.8792], ["N", "2i", 0.3404, 0.3196, 0.5267], ["N", "2i", 0.4929, 0.8088, 0.8915]], "relaxed_in": "r²SCAN", "starting_structure": "a calculated one from the Materials Project"}, "ground_state": {"method": "r²SCAN", "program": "our DFT code", "energy_above_hull_meV_per_atom": 34, "magnetic_order": "none"}, "notes_on_the_results": {"notes": ["Charges from +2 to 0 were calculated, in a supercell of 72 atoms whose images lie 10.2 Å apart. There, at one mean-value k-point, away from Γ, VASP relaxed twelve defect structures with PBEsol, and then, with r²SCAN, the best at each charge that the defect held. A relaxation stops, often at its first step in the second functional, once it is predicted to gain under 4 meV more in the first or 8 meV in the second, and that gain is counted. One that runs out of steps may have up to 50 meV left. The size correction (after Kumagai and Oba) uses a static permittivity of 11.7 to 13.0 by axis. Of three sites it is on the one that is lowest at a charge of +2, by 0.04 and 0.24 eV in PBEsol. Its other charges were started only there, and on another site its levels may differ. Of the four sites that Mg has, only three were calculated.", "A carrier that is widely spread in r²SCAN isn't shown to be localised in the hybrid. In so small a cell its exchange with itself and the size correction then make its level too deep, so that isn't settled.", "As the Fermi level rises through the gap, the defect's charge goes from +2 to +1, then 0. (+2/+1) lies 1.87 eV above the valence-band top and 0.92 eV below the conduction-band bottom. (+1/0) isn't settled, and came out 2.60 eV above the valence-band top and 0.18 eV below the conduction-band bottom. No negative state was found to be stable in the gap.", "Counting from the valence-band top, the study from r²SCAN's energies, in the same gap, has (+2/+1) at 1.62 eV; (+1/0) not settled. That study's energy at a charge of +1 isn't plain r²SCAN's, whose self-interaction tends to spread a carrier. The trapped electron's energy is taken from its orbital, as calculated in the same structure without that carrier. Not all of that study's levels are settled.", "At a charge of +2, it has 4 N at 1.92 to 2.03 Å, where Mg had 4 N at 2.10 to 2.20 Å. At a charge of +1, with one unpaired electron and 77% of the atoms' spin on one Ti, it has 4 N at 1.91 to 2.22 Å, where Mg had 4 N at 2.10 to 2.20 Å. At a charge of 0, it has 4 N at 1.89 to 2.34 Å, where Mg had 4 N at 2.10 to 2.20 Å.", "With self-interaction taken out, the study in r²SCAN traps an electron 1.16 eV from the conduction-band bottom, at a charge of +1. Methods can differ by half an eV or more on such a carrier, even on one structure.", "Where Ti has a partly filled d or f shell, its levels are less sure, since its structures and spins come from semilocal functionals, and a hybrid too can misplace such a shell. No run was made at a negative charge, since the search stops where PBEsol shows no level of the defect's own for more electrons, so such a state isn't ruled out.", "HSE06 often makes so wide a gap too narrow, by a few tenths of an eV or, in the widest, by over 2 eV, so levels may lie further from one edge or both than is given, and one just inside the true gap may be missed."], "on_the_method": {"known_error": "This sort of defect wasn't checked systematically, but donors' levels deeper than 0.1 eV were 0.3 eV from measured ones on average, and anion vacancies' 0.5 eV."}}, "run_times": {"this_property": ["Our DFT code, r²SCAN single point (18 atoms, 60 k-points): 14 s on 4 vCPUs (Intel Xeon 6975P-C).", "Our DFT code, HSE06 single point with band energies (18 atoms, 60 k-points, bands at 1 k-point): 93 s on 16 vCPUs (Intel Xeon).", "Our DFT code, r²SCAN single point with band energies (18 atoms, 120 k-points, bands at 4 k-points): 26 s on 4 vCPUs (Intel Xeon Platinum 8488C).", "Our DFT code, r²SCAN DFPT Γ-point phonons, permittivity and Born charges with their ground state (18 atoms, 75 k-points, further k-points of its own for the field's response): 61 s on 16 vCPUs (AMD EPYC).", "pydefect, finite-size charge corrections, 18 runs: 2 to 5 s each on 4 vCPUs, summing to 58 s.", "Its runs, timed or not, include those on the perfect crystal, and the semilocal search for the defect's structures."]}}